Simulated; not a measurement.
{"formula": "SrRh2Zn2B", "space_group": "P4/mmm", "property": "electric field gradients and quadrupole couplings", "method": {"name": "r²SCAN", "program": "dft", "known_error": "In our tests on 74 crystals, 83 quadrupole couplings of various elements lay typically 10% from the measured ones, and within 25% four times in five, though small ones can be far off."}, "notes": ["The gradients are for atoms at rest. Vzz is the tensor's principal value of largest size. A coupling is the size of eQVzz/h, for the isotope's tabulated quadrupole moment Q (Stone, IAEA, INDC(NDS)-0833, 2021)."], "caution": "Some of these results are doubtful; see the notes after them.", "structure": {"cell": {"a": 4.142, "c": 5.789}, "sites": [["Sr", "1a", 0, 0, 0], ["Rh", "2e", 0, 0.5, 0.5], ["Zn", "2h", 0.5, 0.5, 0.2299], ["B", "1b", 0, 0, 0.5]], "relaxed_in": "r²SCAN", "starting_structure": "a calculated one from the Alexandria database"}, "values": {"sites": {"Sr": {"Vzz_1e21_V_per_m2": -5.99, "asymmetry": 0.0, "isotope": "87Sr", "quadrupole_coupling_size_MHz": 44.2, "highest_NQR_line_MHz": 7.37}, "Rh": {"Vzz_1e21_V_per_m2": -4.13, "asymmetry": 0.66}, "Zn": {"Vzz_1e21_V_per_m2": -5.6, "asymmetry": 0.0, "isotope": "67Zn", "quadrupole_coupling_size_MHz": 16.5, "highest_NQR_line_MHz": 4.95}, "B": {"Vzz_1e21_V_per_m2": 1.74, "asymmetry": 0.0, "Vzz_axis": "along c", "isotope": "11B", "quadrupole_coupling_size_MHz": 1.71, "highest_NQR_line_MHz": 0.855}}}, "ground_state": {"method": "r²SCAN", "program": "dft", "energy_above_hull_meV_per_atom": 1, "magnetic_order": "none"}, "notes_on_the_results": {"notes": ["By Löwdin's projections, B's p orbital along the axis of Vzz holds 0.71 electrons, and the two across it 0.91 each on average. These counts move charge from anions to cations, so they compare only between sites with like neighbours, and to about 0.03 electron. In our tests an imbalance of under 0.2 electron followed the gradient poorly.", "At Sr, Rh and Zn, a coarser mesh of k-points may change the gradient by up to a quarter, or by 0.04 × 10²¹ V/m² where it is small."]}, "run_times": {"this_property": ["r²SCAN single point with electric field gradients (6 atoms, 3,920 k-points): 11 s on 16 vCPUs (AMD EPYC).", "r²SCAN single point with electric field gradients (6 atoms, 1,936 k-points): 23 s on 4 vCPUs (AMD EPYC).", "r²SCAN single point (6 atoms, 864 k-points): 16 s on 4 vCPUs (AMD EPYC).", "Together these used 5.5 vCPU-minutes."]}}